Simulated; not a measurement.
{"formula": "CdZrBr6", "space_group": "P-31c", "property": "orbital make-up of the electronic states", "method": {"name": "r²SCAN+rVV10, with Löwdin's projections of the states", "program": "our DFT code", "known_error": "In our tests on 61 crystals, our DFT code and VASP agreed within 0.05 eV on a centre and 1 point on a share nine times in ten, but another choice of orbitals often changes a share by 10 to 60% of itself, and typically moves a centre by 0.1 eV, or by 0.3 for an early metal's d and 0.7 for a metal's p."}, "notes": ["Our DFT code projects the states on free atoms' orbitals, made orthogonal by Löwdin's method, and our own script averages over energy, so counts and shares are approximate.", "A shell's centre is the mean energy of the middle 80% of its filled states, over all its element's atoms, and its marks are the means around their 10% and 90% points. Its count includes its share of the bonds, so a formally empty shell has one too.", "In our tests against measurement (in arXiv:1505.05245 and arXiv:2007.11150), r²SCAN put the d states of Zn and Cd 1.6 to 3.2 eV too high.", "Energies are from the valence-band top, and states are counted down to −17 eV. A shell may have gaps between its marks, so its centre is a mean and needn't be a level. Weight in a distant band can pull a mark far out, and the centre too.", "The shares of the highest filled and the lowest empty state are means over any states that are degenerate with them. Those within 0.3 eV can differ, since a flatter band nearby can outweigh that state.", "The rest of the states lies in shells that aren't named, such as most elements' outer s, or in no orbital, as between the atoms. Most metals' empty p shells aren't projected on, so their neighbours' counts and shares take in part of that weight.", "These states are calculated without spin–orbit coupling, which would split Br 4p.", "The remaining notes are on the crystal's structure and ground state.", "The gap of a halide in r²SCAN+rVV10 is typically 25 to 35% too narrow, by our tests."], "values": {"filled_shells": {"Cd 4d": {"electrons_per_atom": 10.0, "centre_eV": -7.03, "lower_mark_eV": -7.1, "upper_mark_eV": -6.9}, "Zr 4d": {"electrons_per_atom": 2.5, "centre_eV": null, "lower_mark_eV": null, "upper_mark_eV": -1.1}, "Br 4p": {"electrons_per_atom": 5.4, "centre_eV": -1.42, "lower_mark_eV": -3.0, "upper_mark_eV": -0.2}}, "shares_within_0.3_eV_of_the_valence_band_top_percent": {"Br 4p": 97, "Cd 4d": 2, "Zr 4d": 1, "the rest": 1}, "shares_within_0.3_eV_of_the_conduction_band_bottom_percent": {"Zr 4d": 74, "Br 4p": 13, "the rest": 13}, "shares_of_the_highest_filled_state_percent": {"Br 4p": 97, "Cd 4d": 3}, "shares_of_the_lowest_empty_state_percent": {"Zr 4d": 73, "Br 4p": 9, "the rest": 18}}, "structure": {"cell": {"a": 6.772, "c": 12.474}, "sites": [["Cd", "2a", 0, 0, 0.25], ["Zr", "2c", "1/3", "2/3", 0.25], ["Br", "12i", 0.0204, 0.3485, 0.1258]], "relaxed_in": "r²SCAN+rVV10", "starting_structure": "a calculated one, made by putting other elements into a structure from the Materials Project or the Crystallography Open Database and relaxing it with the learned potential PET-OMat"}, "ground_state": {"method": "r²SCAN+rVV10", "program": "our DFT code", "energy_above_hull_meV_per_atom": 6, "magnetic_order": "none"}, "notes_on_the_results": {"notes": ["Part of Zr 4d lies far down, among the s bands, which pull its lower mark down to −9.9 eV, and can pull its centre too, which comes out at −2.64 eV, so neither is given as a value."]}, "run_times": {"this_property": ["Our DFT code, r²SCAN+rVV10 single point with density of states (16 atoms, 75 k-points, 500-point k-mesh for the density of states): 28 s on 16 vCPUs (Intel Xeon)."]}}